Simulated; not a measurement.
{"formula": "FeAl5", "space_group": "I4/mcm", "property": "plasma frequency and Fermi velocity", "method": {"name": "r²SCAN", "program": "The DFT code and BoltzTraP2 26.3.1", "known_error": "In our tests on 28 metals, its plasma frequencies missed the measured ones by 13% in the median and were mostly too high, most of all in the magnets Fe and FeSn, at 1.7 and 2.6 times the measured."}, "notes": ["BoltzTraP2 interpolated the bands from 390 irreducible k-points. The sums over the Fermi surface are at 300 K, without spin–orbit coupling. The plasma frequency is Drude's, unscreened. All electrons are taken to have one mean free path λ, which isn't calculated. Correlations that make electrons heavier are left out.", "These are the figures of the magnetic order that is given, and can change much with that order.", "The remaining notes are on the crystal's structure and ground state.", "r²SCAN puts the magnetic metals Cr, Fe and Co too low in energy beside many of their compounds, so one that has been made can seem unstable, most of all where that element is among its competing phases.", "r²SCAN can give a metal moments that are too large, or that the real one lacks, and can choose the wrong order."], "structure": {"cell": {"a": 6.279, "c": 9.54}, "sites": [["Fe", "4a", 0, 0, 0.25], ["Al", "4c", 0, 0, 0], ["Al", "16l", 0.1557, 0.6557, 0.148]], "relaxed_in": "r²SCAN", "starting_structure": "a calculated one from the Alexandria database"}, "values": {"plasma_frequency_eV": 2.68, "rms_fermi_velocity_1e5_m_per_s": 3.78, "resistivity_times_mean_free_path_1e-16_ohm_m2": 27.1, "lowest_plasma_frequency_eV": 2.43, "highest_plasma_frequency_eV": 3.11, "resistivity_times_mean_free_path_along_best_axis_1e-16_ohm_m2": 22.6, "resistivity_times_mean_free_path_along_worst_axis_1e-16_ohm_m2": 30.1}, "ground_state": {"method": "r²SCAN", "program": "dft", "energy_above_hull_meV_per_atom": 53, "magnetic_order": "antiferromagnetic"}, "notes_on_the_results": {"notes": ["The plasma frequency is 2.43 eV in the ab plane and 3.11 along c, with a root mean square of 2.68. On their own k-mesh, these sums have 0.30 states per eV and atom at the Fermi level.", "The resistivity times λ is 30.1 × 10⁻¹⁶ Ω m² in the ab plane and 22.6 along c, with a harmonic mean of 27.1."]}, "run_times": {"this_property": ["r²SCAN single point with band energies, 7 runs (24 atoms, 256 k-points, spin-polarised): from 21 s (bands at 30 k-points) to 56 s (bands at 320 k-points) on 16 vCPUs (AMD EPYC), summing to 4.8 min.", "BoltzTraP2, band interpolation and Boltzmann transport, 4 runs (24 atoms): from 4 s (16 bands, 30 irreducible k-points) to 5 s (20 bands, 390 irreducible k-points) on 4 vCPUs (AMD EPYC), summing to 17 s.", "Together these used 77 vCPU-minutes."]}}